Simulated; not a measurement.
{"property": "XPS core-level shifts at a defect", "host": "α-quartz SiO₂", "formula": "SiO2", "space_group": "P3_221", "defect": "Sn on a site of Si next to an interstitial H", "symbol": "Sn_Si–H_i(-1)", "charge": -1, "series": ["Core-level shifts of Sn in α-quartz SiO₂", "Core-level shifts of the host's atoms around a guest on a site of Si next to an interstitial H in α-quartz SiO₂"], "method": "Every value is calculated by DFT, and not measured, in the plane-wave PAW program VASP 6.6.1. The cell has 144 sites, on a lattice from r²SCAN in our DFT code, with one mean-value k-point, a cutoff of 410 eV and the PAW files H, O, Si_GW and Sn_d. The start is the lowest state of this charge in an earlier search of many sites, shapes and spins, in r²SCAN and HSE06. Its relaxation is in the meta-GGA r²SCAN, as a closed shell. That state's bonds, charges and core levels are used to choose at most three atoms, within 5.5 Å of the defect. On that structure, r²SCAN, the screened hybrid HSE06 and the GGA PBEsol give each one's binding energy as the difference of two total energies (ΔSCF), without and with a whole core hole. Its electron leaves the cell, the valence electrons relax, and the atoms and the other core electrons are held. The hole has no spin, and there is no spin–orbit coupling. Such an energy holds a constant of the PAW file, so only its shift is given, from a reference in the same supercell. Our own code aligns each cell with the perfect one by its far atoms' core levels, and takes out the potential of a charged defect's images, as Kumagai and Oba's point charges (Phys. Rev. B 89, 195205) in the crystal's calculated static permittivity. Bader charges are from critic2, with the smooth valence density summed in the whole density's basins, so they can differ from all-electron ones. The warm-ups start from neutral atoms' density, which in a charged cell draws a harmless warning from VASP's mixer (BRMIX).", "definitions": "A positive shift is to a higher binding energy. It's that between two peaks of one sample, with one Fermi level, in the limit of few defects. A defect that moves the Fermi level also moves all the peaks together, which isn't counted. A charged defect's own potential is counted, with no screening by free carriers or by a nearby defect of the other sign. The initial-state part is from the Kohn–Sham core level in the ground state, and the screening part is the rest, which is negative where the electrons screen the hole better than at the reference. The final state is the one that an SCF with a closed shell reached, and there are no satellites, widths or intensities. Few atoms lie beside a dilute defect, so a shift doesn't show that its peak could be seen. A small v is a vacancy.", "lab_check": "This method missed its lab check, whose mark was a mean miss of 25%. On 36 shifts of a host's atom with one or two known bonds changed, r²SCAN's mean miss was 0.63 eV, or 56% of the measured shifts' mean size (59% in HSE06 and 52% in PBEsol). Of the 34 that were measured at 0.3 eV or more, it gave 33 the right sign and 1 almost no shift, but it gave the smaller shift of Si–H in silicon the wrong sign. All are lines of O, C, Si, Ge or As, so no metal's line was checked, and none was measured at a lone defect in a bulk crystal. They are of the same bond at a surface, at an interface or in a film, where its strain, screening and charge differ. Our shift was too large in 13 of the 14 where our defect was charged (mostly O–H), and too small in 15 of the 22 where it was neutral. On 6 shifts between two forms of a guest, mostly in heavily doped or implanted samples, r²SCAN's mean miss was 2.55 eV (89%), with every sign right. Most of that miss is from two shifts in SiO₂ between forms of opposite charge, which it made about 2.5 times too large.", "known_error": "In our tests in r²SCAN, a cell about twice as large moved 35 shifts at 16 charged defects by a mean 0.02 eV (1.5% of their mean size) and at most 0.08, and 12 shifts at 6 neutral ones by a mean 0.04 eV (6%) and at most 0.15, at a deep defect in silicon. A cutoff of 600 eV with harder PAW files for the light elements moved 20 shifts by a mean 0.01 eV (0.7%). Like atoms' core levels in the perfect cells differ by up to 0.04 eV, and mostly by under 0.01, so a shift of under 0.1 eV means little. Searching 61 defects again, with three times the random moves, found a lower state at 7 of their 183 stable charges (4%).", "notes": ["H has no core level."], "lines": [{"line": "Sn 3d", "atom": "Sn1", "which": "the defect's own Sn", "neighbours_in_r²SCAN": "3 O at 2.04 to 2.08 Å", "Bader_charge_in_r²SCAN_e": 1.42, "against": "the line of Sn_Si(0) in the same crystal", "shift_eV": {"r²SCAN": -2.99, "HSE06": -3.05, "PBEsol": -2.87}, "agreement_between_methods": "The three methods agree on the sign. They span 0.18 eV, or 6% of their mean size.", "parts_in_r²SCAN_eV": {"initial_state": -2.73, "screening": -0.26}, "alignment_and_images_included_in_r²SCAN_eV": -0.72, "reference_sites_in_r²SCAN": [{"neighbours": "4 O at 1.91 to 1.92 Å", "Bader_charge_e": 2.53}]}, {"line": "O 1s", "atom": "O3", "which": "an O that is bonded to H, and is on or near a site of its own, 1.0 Å from the nearest part of the defect", "neighbours_in_r²SCAN": "1 H at 0.99 Å and 1 Si at 1.58 Å", "Bader_charge_in_r²SCAN_e": -1.52, "against": "the line of O in the perfect crystal", "shift_eV": {"r²SCAN": -2.02, "HSE06": -2.02, "PBEsol": -1.99}, "agreement_between_methods": "The three methods agree on the sign. They span 0.03 eV, or 1% of their mean size.", "parts_in_r²SCAN_eV": {"initial_state": -2.1, "screening": 0.08}, "alignment_and_images_included_in_r²SCAN_eV": -0.63, "reference_sites_in_r²SCAN": [{"neighbours": "2 Si at 1.61 to 1.62 Å", "Bader_charge_e": -1.62}]}, {"line": "O 1s", "atom": "O5", "which": "of the O at and around the defect, the one with the largest initial-state shift, which is on or near a site of its own, 1.7 Å from the nearest part of the defect", "neighbours_in_r²SCAN": "1 Si at 1.58 Å and 1 Sn at 2.08 Å", "Bader_charge_in_r²SCAN_e": -1.49, "against": "the line of O in the perfect crystal", "shift_eV": {"r²SCAN": -3.13, "HSE06": -3.15, "PBEsol": -3.03}, "agreement_between_methods": "The three methods agree on the sign. They span 0.12 eV, or 4% of their mean size.", "parts_in_r²SCAN_eV": {"initial_state": -2.34, "screening": -0.79}, "alignment_and_images_included_in_r²SCAN_eV": -0.64, "reference_sites_in_r²SCAN": [{"neighbours": "2 Si at 1.61 to 1.62 Å", "Bader_charge_e": -1.62}]}], "structure_in_r²SCAN": {"shape": "One Sn lies between the sites, with 3 O at 2.04 to 2.08 Å. One H lies between the sites, with 1 O at 0.99 Å. A 4-fold site of Si is empty, 1.35 Å from the Sn and 1.53 Å from the H. Those two atoms are 2.73 Å apart.", "largest_force_eV_per_Å": 0.03, "triplet_above_the_closed_shell_at_this_structure_and_k_point_eV": 4.14, "nearest_and_most_shifted_atoms": {"columns": "atom, x, y and z (Å from the defect's middle), Bader charge (e), and initial-state shift (eV; O 1s, Si 2p and Sn 3d) from its own site in the perfect crystal, or for one of the defect's own atoms from its reference", "rows": ["Sn1 0.730 0.763 -0.831 +1.42 -2.73", "H2 -0.545 -0.726 1.076 +0.71 –", "O3 -1.442 -1.147 1.068 -1.52 -2.10", "O4 0.811 -0.029 1.081 -1.50 -1.88", "O5 -0.059 -0.993 -1.614 -1.49 -2.34", "O6 -1.162 1.503 -0.624 -1.48 -2.15", "Si7 -2.752 -0.413 1.566 +3.22 -1.40", "Si8 2.175 -0.432 1.790 +3.22 -1.27", "O9 -2.511 0.736 2.695 -1.62 -0.89", "O10 2.669 0.899 -3.044 -1.65 -0.69", "Si11 0.853 -2.183 -2.108 +3.21 -1.47", "O12 -0.040 -1.191 4.028 -1.62 -0.65", "Si13 -1.868 2.040 -1.940 +3.21 -1.36", "O14 1.997 -1.897 2.457 -1.61 -0.95", "O15 2.542 3.240 -1.625 -1.63 -0.53", "O16 -0.751 2.601 -3.013 -1.63 -0.78"]}, "references": {"Sn_Si(0)": "One Sn lies on a 4-fold site of Si, with 4 O at 1.91 to 1.92 Å."}, "primitive_cell_Å": ["4.9192 0.0000 0.0000", "-2.4596 4.2602 0.0000", "0.0000 0.0000 5.4160"], "supercell_matrix": [[-2, 1, 0], [-2, -3, 0], [2, 1, 2]], "nearest_image_Å": 13}, "run_times": ["r²SCAN relaxation in VASP, with core levels and a triplet's single point (145 atoms): 1,008 s on 16 vCPUs (Intel Xeon).", "r²SCAN relaxation of the perfect cell in VASP, with core levels and Bader charges (144 atoms): 271 s on 16 vCPUs (Intel Xeon).", "r²SCAN relaxation in VASP, with core levels, a triplet's single point and Bader charges (144 atoms): 1,082 s on 16 vCPUs (AMD EPYC).", "r²SCAN single point in VASP, and its Bader charges in critic2, 3 runs (144 to 145 atoms): 191 to 268 s each on 16 vCPUs (AMD EPYC).", "r²SCAN single points without a core hole and with each, in VASP, from a semilocal warm-up, 3 runs (144 to 145 atoms): 248 to 560 s each on 16 vCPUs (AMD EPYC).", "HSE06 single point without a core hole, in VASP, from a semilocal warm-up, 3 runs (144 to 145 atoms): 608 to 884 s each on 16 vCPUs (AMD EPYC, Intel Xeon).", "HSE06 single point with a core hole, in VASP, from a semilocal warm-up, 5 runs (144 to 145 atoms): 743 to 1,117 s each on 16 vCPUs (AMD EPYC, Intel Xeon).", "PBEsol single points without a core hole and with each, in VASP, from a semilocal warm-up, 3 runs (144 to 145 atoms): 157 to 231 s each on 16 vCPUs (AMD EPYC).", "PBEsol single point without a core hole, in VASP, from a semilocal warm-up (144 atoms): 74 s on 16 vCPUs (Intel Xeon)."]}